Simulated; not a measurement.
{"formula": "C4H6Mn2O6", "space_group": "P2_1/c", "property": "altermagnetism and spin splitting", "method": {"name": "r²SCAN+U+rVV10 (U = 1.7 eV on Mn)", "program": "dft", "known_error": "Its classing of a given order agreed with a second analysis for all 137 antiferromagnets in our tests, and r²SCAN overstated the largest splitting by 40% in the one metal that we set against photoemission (Yang et al., arXiv:2405.12575)."}, "notes": ["These values belong to the calculated collinear order, which may well not be the real one, and another order would have others.", "A mean splitting is over a k-mesh with points where symmetry allows no splitting, which in our tests made it typically 5% too low, and can hide most of a small one.", "The remaining notes are on the crystal's structure and ground state.", "In our tests on oxides of divalent Mn or Ni, the gap in r²SCAN with a U was mostly too narrow, by up to 1.8 eV.", "r²SCAN+U+rVV10 can choose the wrong magnetic order, or give one to a crystal that really has none."], "caution": "Some of these results are doubtful; see the notes after them.", "structure": {"cell": {"a": 7.911, "b": 7.407, "c": 5.836, "beta": 92.06}, "sites": [["Mn", "4e", 0.0267, 0.1017, 0.2571], ["H", "4e", 0.194, 0.6851, 0.9247], ["H", "4e", 0.4357, 0.6917, 0.55], ["H", "4e", 0.4926, 0.5297, 0.7585], ["C", "4e", 0.3009, 0.1414, 0.9113], ["C", "4e", 0.4816, 0.0762, 0.9154], ["O", "4e", 0.0746, 0.6596, 0.9097], ["O", "4e", 0.1842, 0.0263, 0.9448], ["O", "4e", 0.2736, 0.1945, 0.3725]], "relaxed_in": "r²SCAN+U+rVV10 (U = 1.7 eV on Mn)", "starting_structure": "a measured one from the Crystallography Open Database"}, "values": {"is_altermagnet": true, "largest_spin_moment_within_a_sphere_μB": 4.25, "wave_type": "d", "mean_splitting_in_the_top_1_eV_of_filled_states_eV": 0.02, "mean_splitting_in_the_bottom_1_eV_of_empty_states_eV": 0.025, "largest_splitting_in_those_filled_states_eV": 0.125, "is_clearly_below_other_sorts_of_order": false, "best_other_order_less_best_altermagnet_meV_per_magnetic_atom": 0.0}, "ground_state": {"method": "r²SCAN+U+rVV10", "program": "dft", "energy_above_hull_meV_per_atom": 76, "magnetic_order": "antiferromagnetic"}, "notes_on_the_results": {"notes": ["In the calculated order, spins are parallel out to 3.37 Å, and opposed in all of the Mn–Mn pairs at 3.65 Å and in all at 3.73 Å. The real crystal's pattern can be another.", "It is an altermagnet, of d-wave type. No translation or inversion takes one spin's atoms to the other's, but a twofold screw rotation does. So the two spins' bands are split, with a sign that changes across two surfaces through Γ. Of the orders that were searched, the best that isn't an altermagnet lies within 0.5 meV per Mn of it, which is too close to rank. That compares the best order of each sort on the structure and k-points of the search's rougher runs, and so leaves out what each gains by relaxing. The two oppose about the same shares of the near pairs of spins, so a list of orders by those shares may show them as one. An order that alternates from cell to cell is no altermagnet. For each of the 7 distinct ways to double the cell, the one that is most like this order was also run, with no atom moved from this order's own relaxed structure. The lowest of those, which alternates across the (100) planes, lies within 0.5 meV per Mn of it, which is too close to rank. The energy that is given for the best other order counts the lowest of the doubled cells too.", "The splittings leave out spin–orbit coupling, and are between each band and the same band of the other spin at its k-point. The largest splitting found in the top 1 eV of the filled states is 0.13 eV, between −0.32 and −0.19 eV from the valence top, at a point near k = (0.25, 0.25, 0.2). Bands are paired in order of energy, which understates a splitting where they cross. Here k is in the reciprocal axes of the conventional cell."]}, "run_times": {"this_property": ["r²SCAN+U+rVV10 single point, 8 runs (spin-polarised): from 23 s (36 atoms, 64 k-points) to 52 s (72 atoms, 32 k-points) on 16 vCPUs (AMD EPYC), summing to 4.3 min."]}}